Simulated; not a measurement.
{"material": "Sb(0001) on HfN(001) (rock salt structure)", "family": "metal films on conducting carbides and nitrides", "design": {"metal": "Sb(0001)", "substrate": "HfN(001)"}, "interface": "Sb(0001) on HfN(001) (rock salt structure)", "metal_structure": "α-arsenic", "model": "A clean film on a clean face, at 0 K. It is strained to a common cell with at least six of its atoms to a layer, and never to a smaller one or a multiple of that, even where the two lattices match, so it usually meets the face at many different sites. The work of adhesion is the work to part them, or twice the metal's surface energy if that is less. The contact angle follows from it by the Young–Dupré equation.", "method": "r²SCAN+rVV10 with PAW at 450 eV, in the DFT code. The learned potential PET-MAD searched for the face's reconstruction and the film's placing, and DFT relaxed the lowest that it found, with the ceramic's lower half held and the film's outer layers rigid. There is no dipole correction. Each material's crystal and surface energy, and an insulator's band edges, were calculated once beforehand, and aren't among this design's timed runs.", "check_against_measurements": {"summary": "The work of adhesion was compared with published wetting, mostly read at second hand (Samsonov 1980, Xiao 1996, Nicholas 1998, Frage 2002, and others). Nearly all is of liquid drops, whose works were divided by 0.78, the median ratio of the liquids' measured tensions to the calculated surface energies. Only six pairs on these crystals were scored, too few for a verdict. Changes between Ag, Cu, Co and Ni on TiN were 0.89 J/m² off, against 1.68 for predicting none. The one change of substrate was 2.7 J/m² off, against a single doubtful angle for Co on ZrN, so the least change is supported only for a change of metal. On TiN and TiC, Ag, Cu, Co and Sn came out 0.5 to 1.2 J/m² too high. Pairs that reacted in the laboratory or were disputed were left out, though some are allowed here, such as Co on TiC. The angle was not scored, and the height is unchecked. Those six are all on the rock salt structure. Two that were found later, Cu on Mo₂C and Ag on Ti₂SnC, were missed by 0.1 and 0.2 J/m². The second was calculated to wet fully, so its value is just twice silver's surface energy. The other structures are unchecked, as are films of Sb, Bi and compounds.", "properties": {"work of adhesion": {"bar": "missed, with an error in a change of 1.30 J/m² where at most 0.45 was allowed, on 4 independent changes where 8 were needed", "least_change_taken_as_resolved": "1.5 J/m²"}}}, "work_of_adhesion_J_per_m2": 0.6, "work_to_part_J_per_m2": 1.23, "work_to_part_before_sides_relax_J_per_m2": 1.53, "work_to_part_by_PET_MAD_J_per_m2": 0.71, "given_back_as_sides_relax_J_per_m2": {"film": 0.08, "ceramic": 0.22}, "contact_angle_degrees": 0, "metal_surface_energy_J_per_m2": 0.3, "ceramic_surface_energy_mean_of_both_faces_J_per_m2": 2.04, "first_layer_above_highest_ceramic_atom_angstrom": 2.81, "first_layer_to_nearest_ceramic_atom": {"Sb–N": {"least_angstrom": 3.19, "mean_angstrom": 3.24, "film_atoms": 7, "film_atoms_near_the_least": 7, "near_means_within_angstrom": 0.35}, "Sb–Hf": {"least_angstrom": 3.02, "mean_angstrom": 3.07, "film_atoms": 7, "film_atoms_near_the_least": 7, "near_means_within_angstrom": 0.35}}, "in_the_top_angstrom_of_a_cell_of_the_bare_face": "1 N and 1 Hf", "area_angstrom2": 112.1, "film_principal_strains": [0.0433, -0.0535], "angle_as_laid_between_film_shortest_in_plane_bond_and_face_shortest_repeat_degrees": 12.5, "k_mesh": [6, 1, 1], "crystals": ["Sb is indexed in R-3m, with a = 4.328 Å, c = 11.344 Å, as DFT relaxed it. It started from the Crystallography Open Database's entry 9009655, which PET-MAD relaxed first."], "structure_relaxed_by_PET_MAD": {"cell_angstrom": [[3.193, 3.193, 0.0], [-19.156, 15.963, 0.0], [0.0, 0.0, 29.953]], "elements": ["N", "N", "N", "N", "N", "N", "N", "N", "N", "N", "N", "Hf", "Hf", "Hf", "Hf", "Hf", "Hf", "Hf", "Hf", "Hf", "Hf", "Hf", "N", "N", "N", "N", "N", "N", "N", "N", "N", "N", "N", "Hf", "Hf", "Hf", "Hf", "Hf", "Hf", "Hf", "Hf", "Hf", "Hf", "Hf", "N", "N", "N", "N", "N", "N", "N", "N", "N", "N", "N", "Hf", "Hf", "Hf", "Hf", "Hf", "Hf", "Hf", "Hf", "Hf", "Hf", "Hf", "N", "N", "N", "N", "N", "N", "N", "N", "N", "N", "N", "Hf", "Hf", "Hf", "Hf", "Hf", "Hf", "Hf", "Hf", "Hf", "Hf", "Hf", "Sb", "Sb", "Sb", "Sb", "Sb", "Sb", "Sb", "Sb", "Sb", "Sb", "Sb", "Sb", "Sb", "Sb", "Sb", "Sb", "Sb", "Sb", "Sb", "Sb", "Sb", "Sb", "Sb", "Sb", "Sb", "Sb", "Sb", "Sb", "Sb", "Sb", "Sb", "Sb", "Sb", "Sb", "Sb", "Sb", "Sb", "Sb", "Sb", "Sb", "Sb", "Sb"], "positions_angstrom": [[-14.367, 17.559, 5.5], [-11.174, 14.366, 5.5], [-14.367, 14.366, 5.5], [-7.982, 11.174, 5.5], [-11.174, 11.174, 5.5], [-4.789, 7.981, 5.5], [-7.982, 7.981, 5.5], [-1.596, 4.788, 5.5], [-4.789, 4.788, 5.5], [-17.559, 17.559, 5.5], [-1.596, 1.596, 5.5], [-15.963, 15.963, 5.663], [-12.77, 12.77, 5.663], [-12.77, 15.963, 5.663], [-9.578, 9.578, 5.663], [-9.578, 12.77, 5.663], [-6.385, 6.385, 5.663], [-6.385, 9.578, 5.663], [-3.192, 3.192, 5.663], [-3.192, 6.385, 5.663], [-15.963, 19.155, 5.663], [0.0, 3.192, 5.663], [-15.963, 15.963, 7.816], [-12.77, 12.77, 7.816], [-12.77, 15.963, 7.816], [-9.578, 9.578, 7.816], [-9.578, 12.77, 7.816], [-6.385, 6.385, 7.816], [-6.385, 9.578, 7.816], [-3.193, 3.193, 7.816], [-3.193, 6.385, 7.816], [0.0, 0.0, 7.816], [0.0, 3.193, 7.816], [-14.367, 17.559, 7.816], [-11.174, 14.367, 7.816], [-14.367, 14.367, 7.816], [-7.982, 11.174, 7.816], [-11.174, 11.174, 7.816], [-4.789, 7.982, 7.816], [-7.982, 7.982, 7.816], [-1.596, 4.789, 7.816], [-4.789, 4.789, 7.816], [1.596, 1.596, 7.816], [-1.596, 1.596, 7.816], [-14.364, 17.561, 10.171], [-11.194, 14.344, 10.169], [-14.392, 14.345, 10.17], [-7.954, 11.203, 10.165], [-11.168, 11.18, 10.165], [-4.801, 7.973, 10.175], [-7.959, 7.999, 10.175], [-1.602, 4.78, 10.173], [-4.812, 4.766, 10.163], [1.624, 1.622, 10.164], [-1.575, 1.621, 10.174], [-15.964, 15.967, 10.061], [-12.8, 12.757, 10.064], [-12.788, 15.935, 10.066], [-9.548, 9.596, 10.065], [-9.574, 12.775, 10.059], [-6.395, 6.374, 10.062], [-6.375, 9.601, 10.064], [-3.205, 3.189, 10.061], [-3.217, 6.364, 10.064], [0.018, 0.029, 10.065], [0.024, 3.207, 10.064], [-15.958, 15.97, 12.312], [-12.826, 12.729, 12.32], [-12.815, 15.9, 12.32], [-9.514, 9.63, 12.323], [-9.562, 12.778, 12.312], [-6.403, 6.347, 12.31], [-6.352, 9.629, 12.315], [-3.22, 3.178, 12.31], [-3.245, 6.33, 12.321], [3.244, 3.254, 12.321], [0.06, 3.229, 12.314], [-14.363, 17.56, 12.321], [-11.205, 14.324, 12.37], [-14.418, 14.33, 12.361], [-7.941, 11.226, 12.366], [-11.168, 11.182, 12.31], [-4.811, 7.965, 12.336], [-7.95, 8.004, 12.368], [-1.605, 4.772, 12.339], [-4.833, 4.745, 12.37], [1.642, 1.637, 12.372], [-1.568, 1.638, 12.35], [-2.233, 7.249, 15.344], [-17.426, 22.156, 15.304], [-7.458, 12.036, 15.352], [-3.334, 11.185, 15.269], [-12.276, 17.266, 15.335], [-8.168, 16.408, 15.303], [-13.421, 21.154, 15.318], [0.058, 7.954, 16.873], [-15.095, 22.915, 16.843], [-5.009, 12.911, 16.867], [-4.004, 8.919, 16.862], [-9.912, 18.074, 16.86], [-9.093, 13.862, 16.86], [-14.084, 18.895, 16.879], [-1.75, 9.734, 19.161], [-0.838, 5.629, 19.161], [-6.767, 14.751, 19.161], [-5.855, 10.646, 19.161], [-11.784, 19.768, 19.161], [-10.872, 15.663, 19.161], [-15.889, 20.68, 19.161], [-2.51, 7.302, 20.671], [-17.561, 22.352, 20.671], [-7.527, 12.319, 20.671], [-3.422, 11.406, 20.671], [-12.544, 17.336, 20.671], [-8.44, 16.423, 20.671], [-13.456, 21.44, 20.671], [-0.078, 8.062, 22.942], [-15.129, 23.113, 22.942], [-5.095, 13.079, 22.942], [-4.183, 8.974, 22.942], [-10.112, 18.096, 22.942], [-9.2, 13.991, 22.942], [-14.217, 19.008, 22.942], [-1.75, 9.734, 24.453], [-0.838, 5.629, 24.453], [-6.767, 14.751, 24.453], [-5.855, 10.646, 24.453], [-11.784, 19.768, 24.453], [-10.872, 15.663, 24.453], [-15.889, 20.68, 24.453]]}, "structure_relaxed_by_DFT": {"cell_angstrom": [[3.193, 3.193, 0.0], [-19.156, 15.963, 0.0], [0.0, 0.0, 29.953]], "elements": ["N", "N", "N", "N", "N", "N", "N", "N", "N", "N", "N", "Hf", "Hf", "Hf", "Hf", "Hf", "Hf", "Hf", "Hf", "Hf", "Hf", "Hf", "N", "N", "N", "N", "N", "N", "N", "N", "N", "N", "N", "Hf", "Hf", "Hf", "Hf", "Hf", "Hf", "Hf", "Hf", "Hf", "Hf", "Hf", "N", "N", "N", "N", "N", "N", "N", "N", "N", "N", "N", "Hf", "Hf", "Hf", "Hf", "Hf", "Hf", "Hf", "Hf", "Hf", "Hf", "Hf", "N", "N", "N", "N", "N", "N", "N", "N", "N", "N", "N", "Hf", "Hf", "Hf", "Hf", "Hf", "Hf", "Hf", "Hf", "Hf", "Hf", "Hf", "Sb", "Sb", "Sb", "Sb", "Sb", "Sb", "Sb", "Sb", "Sb", "Sb", "Sb", "Sb", "Sb", "Sb", "Sb", "Sb", "Sb", "Sb", "Sb", "Sb", "Sb", "Sb", "Sb", "Sb", "Sb", "Sb", "Sb", "Sb", "Sb", "Sb", "Sb", "Sb", "Sb", "Sb", "Sb", "Sb", "Sb", "Sb", "Sb", "Sb", "Sb", "Sb"], "positions_angstrom": [[-14.367, 17.559, 5.5], [-11.174, 14.366, 5.5], [-14.367, 14.366, 5.5], [-7.982, 11.174, 5.5], [-11.174, 11.174, 5.5], [-4.789, 7.981, 5.5], [-7.982, 7.981, 5.5], [-1.596, 4.788, 5.5], [-4.789, 4.788, 5.5], [-17.559, 17.559, 5.5], [-1.596, 1.596, 5.5], [-15.963, 15.963, 5.663], [-12.77, 12.77, 5.663], [-12.77, 15.963, 5.663], [-9.578, 9.578, 5.663], [-9.578, 12.77, 5.663], [-6.385, 6.385, 5.663], [-6.385, 9.578, 5.663], [-3.192, 3.192, 5.663], [-3.192, 6.385, 5.663], [-15.963, 19.155, 5.663], [0.0, 3.192, 5.663], [-15.963, 15.963, 7.816], [-12.77, 12.77, 7.816], [-12.77, 15.963, 7.816], [-9.578, 9.578, 7.816], [-9.578, 12.77, 7.816], [-6.385, 6.385, 7.816], [-6.385, 9.578, 7.816], [-3.193, 3.193, 7.816], [-3.193, 6.385, 7.816], [0.0, 0.0, 7.816], [0.0, 3.193, 7.816], [-14.367, 17.559, 7.816], [-11.174, 14.367, 7.816], [-14.367, 14.367, 7.816], [-7.982, 11.174, 7.816], [-11.174, 11.174, 7.816], [-4.789, 7.982, 7.816], [-7.982, 7.982, 7.816], [-1.596, 4.789, 7.816], [-4.789, 4.789, 7.816], [1.596, 1.596, 7.816], [-1.596, 1.596, 7.816], [-14.368, 17.556, 10.156], [-11.186, 14.356, 10.136], [-14.385, 14.353, 10.142], [-7.967, 11.194, 10.137], [-11.168, 11.183, 10.157], [-4.801, 7.97, 10.153], [-7.972, 7.989, 10.145], [-1.602, 4.78, 10.159], [-4.808, 4.772, 10.134], [1.608, 1.61, 10.132], [-1.586, 1.609, 10.146], [-15.967, 15.964, 10.051], [-12.786, 12.764, 10.048], [-12.783, 15.944, 10.057], [-9.557, 9.592, 10.057], [-9.573, 12.779, 10.053], [-6.395, 6.374, 10.055], [-6.381, 9.591, 10.051], [-3.205, 3.19, 10.052], [-3.206, 6.362, 10.056], [0.013, 0.013, 10.048], [0.011, 3.203, 10.053], [-15.974, 15.964, 12.28], [-12.812, 12.749, 12.275], [-12.806, 15.911, 12.283], [-9.528, 9.621, 12.287], [-9.558, 12.79, 12.28], [-6.407, 6.346, 12.278], [-6.371, 9.611, 12.278], [-3.217, 3.18, 12.28], [-3.237, 6.336, 12.29], [3.224, 3.235, 12.277], [0.05, 3.211, 12.27], [-14.37, 17.558, 12.346], [-11.189, 14.348, 12.364], [-14.407, 14.345, 12.362], [-7.956, 11.216, 12.366], [-11.17, 11.192, 12.347], [-4.811, 7.969, 12.349], [-7.964, 7.99, 12.369], [-1.602, 4.769, 12.379], [-4.823, 4.757, 12.367], [1.619, 1.615, 12.359], [-1.582, 1.617, 12.348], [-2.21, 7.234, 15.246], [-17.343, 22.308, 15.122], [-7.44, 12.03, 15.242], [-3.356, 11.155, 15.128], [-12.304, 17.21, 15.215], [-8.159, 16.326, 15.156], [-13.359, 21.162, 15.201], [0.063, 7.937, 16.756], [-15.051, 22.959, 16.673], [-4.979, 12.905, 16.72], [-3.974, 8.924, 16.732], [-9.922, 18.006, 16.69], [-9.135, 13.76, 16.762], [-14.014, 18.923, 16.76], [-1.752, 9.746, 18.908], [-0.84, 5.641, 18.908], [-6.769, 14.763, 18.908], [-5.857, 10.658, 18.908], [-11.786, 19.78, 18.908], [-10.874, 15.675, 18.908], [-15.891, 20.692, 18.908], [-2.512, 7.314, 20.418], [-17.563, 22.365, 20.418], [-7.529, 12.331, 20.418], [-3.424, 11.419, 20.418], [-12.546, 17.348, 20.418], [-8.441, 16.436, 20.418], [-13.458, 21.452, 20.418], [-0.08, 8.074, 22.69], [-15.13, 23.125, 22.69], [-5.097, 13.091, 22.69], [-4.184, 8.986, 22.69], [-10.114, 18.108, 22.69], [-9.201, 14.003, 22.69], [-14.218, 19.02, 22.69], [-1.752, 9.746, 24.2], [-0.84, 5.641, 24.2], [-6.769, 14.763, 24.2], [-5.857, 10.658, 24.2], [-11.786, 19.78, 24.2], [-10.874, 15.675, 24.2], [-15.891, 20.692, 24.2]]}, "work_of_adhesion_is_capped": "The calculated work to part is larger than the metal's own work of cohesion, so the work of adhesion is the latter. The work to part is the interface's, and a margin of under about 0.1 J/m² doesn't settle which would break first.", "run_times": ["search of a film's placings with PET-MAD (130 atoms): 74 s on 16 vCPUs (Intel Xeon).", "r²SCAN+rVV10 relaxation of a slab, 5 runs (42 to 130 atoms): 77 to 332 s each on 16 vCPUs (AMD EPYC, Intel Xeon)."]}